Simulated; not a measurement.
{"property": "capture of carriers at a defect's level", "host": "SiGe, ordered as zinc blende (the real alloy is random)", "formula": "SiGe", "space_group": "F-43m", "defect": "Ga on a site of Si next to a vacancy of Si", "symbol": "Ga_Si–v_Si", "level": "(+1/0)", "series": ["Capture at the levels of Ga_Si–v_Si in SiGe, ordered as zinc blende (the real alloy is random)", "Capture at the (+1/0) level of Ga_Si in SiGe, ordered as zinc blende (the real alloy is random), alone and with a neighbouring defect", "Capture at the (+1/0) level of v_Si in SiGe, ordered as zinc blende (the real alloy is random), alone and with a neighbouring defect"], "method": "Every value is calculated by DFT, and not measured, in our plane-wave PAW DFT code. Each is under its method's name: the screened hybrid HSE06; DD-r²SCAN, which is r²SCAN with a share of 1/ε∞ = 0.081 of unscreened exact exchange; the middle-range hybrid HISS; or plain r²SCAN, whose gap is too narrow. The cell has 216 sites, on r²SCAN's lattice, with a shifted 2×2×2 k-mesh and smooth cutoffs centred on 360 eV (HSE06 and HISS) and 390 eV (DD-r²SCAN and r²SCAN). The defect's runs and the band edges take large frozen cores for Ge. Each charge's start came from a search of many sites, shapes and spins in r²SCAN and HSE06, on an earlier build. HSE06 relaxed those starts. To find two states that a downhill path joins, one charge's structure is then given the other charge and relaxed. Each method relaxed both states at those spins, and followed each along the line through the minima, with closed shells kept unpolarised. Lower electronic states were searched for at both minima's structures, and not at the other points. The points take a looser SCF tolerance than the default, which moved a test's energy by under 0.2 meV. Where the carrier leaves its orbital on the defect, the difference of the two curves is extended as a straight line. Levels have Kumagai and Oba's correction (Phys. Rev. B 89, 195205), and count from that method's own band edges. Cross-sections follow Alkauskas, Yan and Van de Walle (Phys. Rev. B 90, 075202), on each method's anharmonic curves. All take HSE06's electron–phonon coupling with the bands within 26 meV of the edge, uncorrected for the cell's charge, and a point charge's Sommerfeld factor at HSE06's harmonic mean mass. That analysis is by our own code. There is no spin–orbit coupling, dispersion term, vibrational entropy or narrowing of the gap by vibrations.", "lab_check": {"result": "This kind missed most of the marks that were set before it was compared with measurements. Only its levels passed. The figures are HSE06's, mostly for Si, Ge and GaN, and no gate oxide or silicon nitride was checked.", "levels": "Passed in HSE06 and DD-r²SCAN, and missed in the other two. 55 of 57 were found, and missed by 0.13 eV on average (10% of the gap), and by up to 0.67. DD-r²SCAN's missed by 0.13, HISS's by 0.18 and r²SCAN's by 0.28. Differences within a host missed by 0.14 eV, which is 90% of their mean size, though those over 0.2 eV had the right sign in 93% of pairs. The only three in oxides (Ga₂O₃ and ZnO) were all about 0.4 eV too shallow (34 to 71% of their depth). HSE06's gaps of GaN and AlN are 8% too narrow, and the other hybrids' 5 to 16% too wide. Oxides' gaps may be further off.", "relaxation_energies": "Missed. 20 were too large by 0.17 eV on average (53% of the measured mean), as an offset and not a factor, and the other hybrids' were larger still. In GaN about 0.07 eV of that comes from how the measured ones are defined. Changes within a host were good to 28%, and those over 0.1 eV had the right sign in 96% of pairs. Ten phonon energies were 37% too low, largely as they leave out the ions beyond the cell.", "light": "Missed. All 16 energies were too low, by 0.45 eV on average (17%; DD-r²SCAN's missed by 12% and HISS's by 11%) and by up to 1.3 in ZnO, though changes over 0.2 eV within a host all had the right sign. Ten widths in GaN were within 11% on average, but their order was unreliable.", "cross_sections": "Missed badly. 30 of 44 got a value. The 16 that release under three times their relaxation energy were off by a median factor of 10, and by up to 10⁵. The other 14 were off by a median factor of about 6,000, and by up to 10¹⁰ or more, nearly all too low, as were all 7 at attractive centres.", "barriers": "Missed. The cross-sections' own had a value for only 11, which missed by 0.02 eV on average, or as much as their size. Of the 16 classical barriers on the curves, 8 were under 0.1 eV, and the rest were 0.12 to 2.3 eV. So a high barrier or a small cross-section here doesn't show that the real capture is slow."}, "known_error": "A random sample, of 69 levels of 25 defects, was repeated in HSE06 in a cell about twice as large, at one k-point. In gaps over 2 eV the levels moved by 0.3% of the gap on average, the relaxation energies by 1.5% of their mean and the barriers by 5% of theirs. In narrower gaps those were 1.3%, 7% and 27%, the last mostly in a few cases. Cross-sections typically moved under twofold, but at worst by over 10⁵ (in Ge). By the later, fuller set of those repeats, about one in nine distances between the minima, and one in seven Huang–Rhys factors, moved by 10% or more. Searching 26 crossings in all coordinates changed their barriers by about 20% of their mean, and lowered 5 by over 0.1 eV. In a small cell, VASP's HSE06 repeated 172 sums of the two relaxation energies to 0.3% of their mean in the wider gaps, and to 0.5% in the narrower. In one more it ended in another electronic state, and was 55% higher. A barrier that rests on an extended curve is rough. Searching 61 defects again, with three times the random moves, found a lower state at 7 of their 183 stable charges (4%).", "definitions": "Q is the mass-weighted distance along the straight line from the higher charge's minimum (x = 0) to the lower's (x = 1). A charge's relaxation energy is its energy at the other's structure above its own minimum. Its phonon energy is from the cell's curvature along Q about that minimum, and its Huang–Rhys factor counts the phonons in its relaxation. A barrier on the curves is the least classical energy at which the two states meet, with the carrier at its band's edge. Tunnelling or a crossing off the line can make a real activation energy far lower, and a repulsive centre's field adds to it. Marcus's is (released − λ)²/4λ, for the mean relaxation energy λ, where the two are within twofold. A capture is inverted if it releases more than the final charge's relaxation energy. Light's energies are vertical ones, between the level and that band's edge. They're given where they lie in the gap and both charges keep the carrier on the defect, and don't show that it glows. A width is at half height, for a Gaussian. It takes one vibration along the line for all those in the cell, and so is narrower than they would give wherever soft and stiff ones both take part. A cross-section is for direct capture by many phonons alone, into one final structure, and is the coefficient over √(3kT/m), with the density-of-states mass. It leaves out capture through excited or hydrogen-like states, other vibrations, Auger capture and light, so a real one can be far larger. The carrier is taken to be in its band, though many oxides trap holes by themselves. A host's atom between the sites, with an empty site beside it, has sometimes just swung aside by about 1 Å, with its bonds whole. A small v is a vacancy.", "notes_with_values_in_HSE06_unless_they_name_another_method": ["Some of these results are doubtful; see the notes after them."], "band_gap_eV": {"HSE06": 1.09, "DD-r²SCAN": 1.1, "HISS": 1.35, "r²SCAN": 0.77}, "level_above_valence_band_eV": {"HSE06": 0.1, "DD-r²SCAN": 0.09, "HISS": 0.27, "r²SCAN": -0.07}, "distance_between_the_minima_u½Å": {"HSE06": 3.08, "DD-r²SCAN": 5.66, "HISS": 2.53, "r²SCAN": 4.63}, "longest_move_of_an_atom_Å": {"HSE06": 0.25, "DD-r²SCAN": 0.5, "HISS": 0.2, "r²SCAN": 0.42}, "states": [{"charge": 1, "net_spin_μB": 0, "structure_in_HSE06": "One Ga lies on a 4-fold site of Si, with 4 Ge at 2.42 to 2.53 Å. A 4-fold site of Si is empty, 3.77 Å from the Ga.", "relaxation_energy_eV": {"HSE06": 0.1, "DD-r²SCAN": 0.11, "HISS": 0.11, "r²SCAN": 0.05}, "phonon_energy_meV": {"HSE06": 10, "DD-r²SCAN": 7, "HISS": 12, "r²SCAN": 6}, "Huang_Rhys_factor": {"HSE06": 10.0, "DD-r²SCAN": 15.0, "HISS": 8.8, "r²SCAN": 7.7}}, {"charge": 0, "net_spin_μB": 1, "structure_in_HSE06": "One Ga lies on a 4-fold site of Si, with 4 Ge at 2.43 to 2.58 Å. A 4-fold site of Si is empty, 3.69 Å from the Ga.", "relaxation_energy_eV": {"HSE06": 0.13, "DD-r²SCAN": 0.1, "HISS": 0.13, "r²SCAN": 0.08}, "phonon_energy_meV": {"HSE06": 12, "DD-r²SCAN": 7, "HISS": 13, "r²SCAN": 6}, "Huang_Rhys_factor": {"HSE06": 11.0, "DD-r²SCAN": 14.0, "HISS": 9.9, "r²SCAN": 12.0}}], "electron_capture": {"reaction": "Ga_Si–v_Si(+1) + e⁻ → Ga_Si–v_Si(0)", "centre": "attractive", "energy_released_eV": {"HSE06": 0.99, "DD-r²SCAN": 1.0, "HISS": 1.08, "r²SCAN": 0.84}, "barrier_rests_on_an_extended_curve_in": "HSE06, DD-r²SCAN, HISS and r²SCAN", "barrier_on_the_curves_eV": {"HSE06": "1.7 to over 2.5, by where the extension begins", "DD-r²SCAN": "over 2.5", "HISS": "2.1 to over 2.5, by where the extension begins", "r²SCAN": "over 2.5"}, "Marcus's_barrier_eV": {"HSE06": 1.6, "DD-r²SCAN": 1.99, "HISS": 1.94, "r²SCAN": 2.35}, "emitted_light_eV": {"HSE06": 0.86, "DD-r²SCAN": 0.91, "HISS": 0.95, "r²SCAN": 0.76}, "its_width_at_0_K_eV": {"DD-r²SCAN": 0.04, "HISS": 0.1, "r²SCAN": 0.04}, "absorbed_light_that_frees_the_carrier_eV": {"HISS": 1.18}, "no_cross_section": "The curves give none."}, "hole_capture": {"reaction": "Ga_Si–v_Si(0) + h⁺ → Ga_Si–v_Si(+1)", "centre": "neutral", "energy_released_eV": {"HSE06": 0.1, "DD-r²SCAN": 0.09, "HISS": 0.27, "r²SCAN": -0.07}, "barrier_on_the_curves_eV": {"HSE06": 0.0, "DD-r²SCAN": 0.0, "HISS": 0.1, "r²SCAN": 0.07}, "Marcus's_barrier_eV": {"HSE06": 0.0, "DD-r²SCAN": 0.0, "HISS": 0.05, "r²SCAN": 0.07}, "emitted_light_eV": {"HISS": 0.17}, "its_width_at_0_K_eV": {"HISS": 0.08}, "absorbed_light_that_frees_the_carrier_eV": {"HSE06": 0.23, "DD-r²SCAN": 0.19, "HISS": 0.4}, "doubts_on_the_cross_section": "The coupling was taken at a minimum beyond the stretch over which the curves follow one orbital, so it may be another orbital's.", "direct_multiphonon_cross_section_at_300_K_cm²": {"HSE06": 4.5e-14}, "in_HSE06": {"coupling_eV_per_u½Å": 0.016, "coupling_taken_at": "Ga_Si–v_Si(+1)", "Sommerfeld_factor_at_300_K": 1.0, "coefficient_at_300_K_cm³_per_s": 7.7e-07, "cross_section_cm²": {"150 K": 8.7e-14, "450 K": 3e-14}, "its_activation_energy_near_300_K_eV": -0.03}}, "agreement_between_methods": {"the_level_lies": {"in the gap's lower half": "HSE06, DD-r²SCAN and HISS", "outside the gap": "r²SCAN"}, "the_lower_barrier_on_the_curves_is": {"the hole's": "DD-r²SCAN and r²SCAN"}, "the_electron's_capture_is": {"inverted": "HSE06, DD-r²SCAN, HISS and r²SCAN"}, "the_hole's_capture_is": {"not inverted": "HSE06, DD-r²SCAN and r²SCAN", "inverted": "HISS"}, "range_of_λ_among_the_hybrids_as_percent_of_its_mean": 15}, "atoms_in_HSE06": {"orbital_that_takes_the_carrier": "By Löwdin's projections at x = 0.5 and one k-point, which can make like atoms differ, it has 35% on Ge6 (mostly p) and 6% on Ge2 (mostly p), and 18% on the half of the atoms that is furthest from the defect.", "bonds_and_near_distances_that_change_most_Å_from_+1_to_0": ["Ge6–Ge1 3.905 → 3.640", "Ge2–Ge1 3.272 → 3.025", "Ge6–Ge7 4.309 → 4.081", "Ge1–Ga1 2.529 → 2.582", "Ge2–Si1 2.482 → 2.520", "Ge8–Si2 2.426 → 2.398", "Si5–Ge6 2.381 → 2.407", "Ge9–Si4 2.434 → 2.409", "Si3–Ge1 2.425 → 2.449"], "shortest_distances_between_a_vacancy's_neighbours_Å": ["Ge–Ge 3.27 → 3.03 (3.92 in the perfect crystal)", "Ge–Ge 3.91 → 3.64 (3.92 in the perfect crystal)", "Ge–Ge 3.94 → 3.74 (3.92 in the perfect crystal)", "Ge–Ge 3.91 → 3.82 (3.92 in the perfect crystal)", "Ge–Ge 3.94 → 3.93 (3.92 in the perfect crystal)", "Ge–Ge 4.31 → 4.08 (3.92 in the perfect crystal)"], "columns": "atom | place at x = 0, in Å from the defect's middle | move to x = 1, in Å | moments at x = 0 and 1, in μB", "nearest_atoms": ["Ga1 | 1.33 -0.02 -1.33 | -0.05 0.02 0.06 | 0.00 0.00", "Ge1 | -0.18 1.33 0.18 | -0.13 -0.02 0.10 | 0.00 0.05", "Ge2 | -2.49 1.35 2.49 | 0.05 0.04 -0.07 | 0.00 0.04", "Ge3 | 2.86 -1.38 -0.03 | -0.03 -0.01 0.03 | 0.00 0.00", "Ge4 | 0.03 -1.38 -2.86 | 0.00 0.01 0.02 | 0.00 0.00", "Ge5 | 2.77 1.43 -2.77 | -0.03 -0.01 0.03 | 0.00 0.00", "Ge6 | 0.20 -1.50 2.85 | -0.15 0.11 -0.16 | 0.00 0.40", "Ge7 | -2.85 -1.50 -0.20 | 0.01 -0.01 0.00 | 0.00 0.00", "Si1 | -3.98 0.04 3.98 | 0.05 0.01 -0.04 | 0.00 0.00", "Si2 | 1.48 -2.78 1.30 | -0.01 0.00 0.06 | 0.00 0.05", "Si3 | 1.37 2.77 1.37 | -0.02 -0.02 -0.01 | 0.00 0.01", "Si4 | -1.37 -2.77 4.12 | 0.06 0.00 -0.01 | 0.00 0.05", "Si5 | 1.46 0.06 4.12 | -0.04 -0.06 -0.04 | 0.00 0.04", "Ge8 | 2.84 -4.16 2.76 | 0.00 -0.01 -0.01 | 0.00 0.04", "Ge9 | 0.08 -4.15 5.50 | -0.01 -0.01 0.00 | 0.00 0.04"]}, "curves_in_HSE06": {"columns": "x | Q in u½Å | the cell's energy in eV above its own minimum, of Ga_Si–v_Si(+1) | of Ga_Si–v_Si(0). Brackets mark a point that the curve leaves out, as one charge's electrons are changing their state there or before it, and a dash one that wasn't obtained.", "points": ["-3.76 | -11.60 | 2.599 | –", "-2.86 | -8.82 | 1.417 | –", "-1.99 | -6.15 | 0.635 | (0.901)", "-1.10 | -3.40 | 0.175 | (0.392)", "0.00 | 0.00 | 0.000 | (0.133)", "0.25 | 0.77 | 0.007 | 0.084", "0.50 | 1.54 | 0.028 | 0.038", "0.75 | 2.31 | 0.061 | 0.010", "1.00 | 3.08 | 0.105 | 0.000", "1.95 | 6.02 | 0.364 | 0.148", "2.90 | 8.94 | (0.870) | 0.636", "3.71 | 11.45 | (1.727) | 1.490", "4.38 | 13.51 | – | 2.666"]}, "host_crystal": {"primitive_cell_Å": ["2.7734 -2.7734 0.0000", "-2.7734 0.0000 -2.7734", "2.7734 2.7734 0.0000"], "supercell_matrix": [[3, 6, 3], [3, 0, 3], [3, 0, -3]], "nearest_image_Å": 16.6, "means_over_directions_in_HSE06": {"optical_permittivity": 12.37, "static_permittivity": 12.4}, "masses_of_one_band_and_valley_in_HSE06": {"electron": {"density_of_states": 0.33, "harmonic_mean": 0.26}, "hole": {"density_of_states": 0.46, "harmonic_mean": 0.16}}}, "notes_on_the_results": {"notes_with_values_in_HSE06_unless_they_name_another_method": ["The search for starts, in HSE06 or r²SCAN, met a state a little under its own lowest Ga_Si–v_Si(+1), at this charge or another, in which the host had rearranged further or another defect had formed. That state wasn't taken as a start.", "In HSE06 and HISS the range of the electron's barrier includes an extension from a point at which two orbitals seem to mix, which tends to be too high.", "In HSE06 the carrier changes its orbital on the defect between the minima. The curves keep to one orbital, so barriers beyond that change are less sure.", "In DD-r²SCAN, HISS and r²SCAN an atom ended over 0.25 Å from its start, so the values are for another structure than HSE06's.", "In r²SCAN the level lies outside the gap, so one of the two charges would give up its carrier to a band."]}, "run_times": ["HSE06 relaxation and search for lower electronic states in our DFT code, 3 runs (215 atoms): 40 to 46 s each on one H200.", "HSE06 in our DFT code: both charges' relaxations, the points of both curves, and the searches for lower electronic states (215 atoms): 335 s on one H200.", "HSE06 relaxation of the perfect supercell, and band edges in the primitive cell, in our DFT code (216 atoms): 20 s on one H200.", "HSE06 electron–phonon couplings with the band edges in our DFT code (215 atoms): 254 s on one H200.", "DD-r²SCAN in our DFT code: both charges' relaxations, the points of both curves, and the searches for lower electronic states (215 atoms): 583 s on one H200.", "DD-r²SCAN relaxation of the perfect supercell, and band edges in the primitive cell, in our DFT code (216 atoms): 28 s on one H200.", "HISS in our DFT code: both charges' relaxations, the points of both curves, and the searches for lower electronic states (215 atoms): 461 s on one H200.", "HISS relaxation of the perfect supercell, and band edges in the primitive cell, in our DFT code (216 atoms): 24 s on one H200.", "r²SCAN in our DFT code: both charges' relaxations, the points of both curves, and the searches for lower electronic states (215 atoms): 3,166 s on 32 vCPUs (AMD EPYC).", "r²SCAN relaxation of the perfect supercell, and band edges in the primitive cell, in our DFT code (216 atoms): 45 s on 32 vCPUs (AMD EPYC)."]}